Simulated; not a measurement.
{"formula": "GaAl2P3", "space_group": "Cc", "property": "large polarons", "method": {"name": "r²SCAN, by Fröhlich's model and Feynman's solution of it, from the band masses, the Born charges and the vibrations at Γ", "program": "dft", "known_error": "In our tests on six simple semiconductors and halides, the electrons' coupling lay within 20% of the value that follows from measurements in five (listed by Devreese, arXiv:cond-mat/0004497) and was half of it in CuCl (whose measured phonon we took from memory), and holes, edges of d or f bands and compounds of Pb, Bi or Po weren't tested."}, "notes": ["Masses are in electron masses, at the polar phonons' energy from each band edge, and α is the Fröhlich coupling. The model leaves out short-range forces, which can trap a carrier whatever its α.", "Here k is in the reciprocal vectors of the cell that is given.", "The remaining notes are on the crystal's structure and ground state.", "The gap in r²SCAN is typically 20 to 30% too narrow, by our tests."], "values": {"electron_frohlich_coupling": null, "electron_polaron_binding_meV": null, "electron_polaron_mass_m_e": null, "hole_frohlich_coupling": 0.322, "hole_polaron_binding_meV": 18, "hole_polaron_mass_m_e": 0.63, "mean_longitudinal_polar_phonon_meV": 56}, "structure": {"cell": {"a": 6.702, "b": 11.606, "c": 6.701, "beta": 109.48}, "sites": [["Ga", "4a", 0, 0.0831, 0], ["Al", "4a", 0.0002, 0.2498, 0.5001], ["Al", "4a", 0.4997, 0.0833, 0.5], ["P", "4a", 0.3749, 0.4168, 0.1252], ["P", "4a", 0.3752, 0.2502, 0.6251], ["P", "4a", 0.3749, 0.0834, 0.125]], "relaxed_in": "r²SCAN", "starting_structure": "a calculated one from the Alexandria database"}, "ground_state": {"method": "r²SCAN", "program": "dft", "energy_above_hull_meV_per_atom": 3, "magnetic_order": "none"}, "notes_on_the_results": {"notes": ["ε∞ is 7.97 and ε₀ is 10.1, and 1/ε∞ − 1/ε₀, as a mean over directions, is 0.0267. The longitudinal polar modes that screen most lie between 45 and 60 meV.", "Electrons, at the zone-boundary point k = (0, 1, 0): the conductivity mass is 0.34, and α uses ⟨√m⟩² = 0.38. Summed over the polar modes, α is 0.26, and with a mean phonon of 56 meV the length √(ħ/2mω) is 13.4 Å. The polaron is bound by 14.5 meV, and its mass is 0.36. With the band's anisotropy, the coupling is taken to add to the polaron's mass as α = 0.29 would in a round band. By direction and band, the masses run from about 0.25 to 1.0 or more, so one mass stands for them only roughly. None of these numbers for the electrons counts as a value, since in r²SCAN another valley, or a flat stretch of the band, lies within 0.05 eV of their edge, and the model leaves that out.", "Holes, at Γ: the conductivity mass is 0.60, and α uses ⟨√m⟩² = 0.60, over 3 bands. Summed over the polar modes, α is 0.32, and with a mean phonon of 56 meV the length √(ħ/2mω) is 10.7 Å. The polaron is bound by 18.2 meV, and its mass is 0.63. By direction and band, the masses run from about 0.13 to 2.8 or more, so one mass stands for them only roughly."]}, "run_times": {"this_property": ["r²SCAN DFPT Γ-point phonons, permittivity and Born charges with their ground state (12 atoms, 4×4×4 k-mesh, 6×6×6 k-mesh for the field's response in a reduced basis): 8.3 min on 16 vCPUs (AMD EPYC).", "r²SCAN single point with band energies, 2 runs (12 atoms, 36 k-points, bands at 105 k-points): 6 to 15 s each on 16 vCPUs (AMD EPYC).", "r²SCAN single point with band energies, 2 runs (12 atoms, 36 k-points, bands at 8 k-points): 7 s each on 4 vCPUs (AMD EPYC).", "Together these used 2.3 vCPU-hours."]}}